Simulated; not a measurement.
{"formula": "RhIrPt6", "space_group": "C2/m", "property": "Mössbauer parameters", "of": {"nucleus": "193Ir"}, "method": {"name": "r²SCAN", "program": "dft", "known_error": "These runs use the DFT code's usual PAW data, as the ground state did."}, "notes": ["The hyperfine field rests on the calculated magnetic order, leaves out its orbital and dipolar parts, which can be as large, and isn't given as a value. It has hardly been tested at this nucleus, and may be several times off.", "Spin–orbit coupling is left out, which can move the gradients at and beside Ir and Pt. In our tests it moved some heavy elements' by next to nothing, and Bi's in Bi₂Se₃ by over half.", "The gradients are those of the magnetic state, whose order, uneven filling of the orbitals or slight distortion can give a site a gradient or an asymmetry that the structure's symmetry forbids.", "The remaining notes are on the crystal's structure and ground state.", "The magnetic orders were compared without spin–orbit coupling, which is strong on Rh, and can change which is lowest.", "r²SCAN can give a metal moments that are too large, or that the real one lacks, and can choose the wrong order."], "structure": {"cell": {"a": 8.769, "b": 3.911, "c": 7.81, "beta": 116.44}, "sites": [["Rh", "2a", 0, 0, 0], ["Ir", "2c", 0, 0, 0.5], ["Pt", "4i", 0.2498, 0, 0.3748], ["Pt", "4i", 0.2498, 0, 0.8752], ["Pt", "4i", 0.4996, 0, 0.2506]], "relaxed_in": "r²SCAN", "starting_structure": "a calculated one from the Alexandria database"}, "values": {"sites": {"Ir": {"isomer_shift_mm_per_s": -0.7, "quadrupole_splitting_mm_per_s": -0.15, "Vzz_1e21_V_per_m2": -0.93, "asymmetry": 0.28, "Vzz_axis": "at 46° to its shortest bond (to Pt)", "contact_hyperfine_field_T": null}}}, "ground_state": {"method": "r²SCAN", "program": "dft", "energy_above_hull_meV_per_atom": 35, "magnetic_order": "ferromagnetic"}, "notes_on_the_results": {"notes": ["The parameters are for atoms at rest. Velocities are for the γ ray of 73 keV. The splitting has the sign of eQVzz, for the ground level's tabulated quadrupole moment Q of +751 mb (Stone, IAEA, INDC(NDS)-0833, 2021).", "At Ir, a coarser mesh of k-points changes the quadrupole splitting by 0.01 mm/s.", "At Ir the calculation gives a contact hyperfine field of −23.4 T, counted as positive along the crystal's net spin moment.", "By Löwdin's projections in the DFT code, Ir's d orbitals hold 7.89 electrons, and dxy + dx²−y² − (dxz + dyz)/2 − dz² is −0.01, with z along the axis of Vzz. These counts move charge from anions to cations, so they compare only between sites with like neighbours, and to about 0.03 electron. A positive imbalance makes Vzz more positive, but uneven p orbitals, which aren't counted, often outweigh it.", "The isomer shift is against Ir metal, from the density at the nucleus by a straight line that is fitted to the measured shifts of 7 sites. So few sites make the known error itself unsure, and five of them are complex ions, which we calculated in salts of our own choice."]}, "run_times": {"this_property": ["r²SCAN single point with electric field gradients (8 atoms, 3,630 k-points, spin-polarised): 3.1 min on 16 vCPUs (Intel Xeon).", "r²SCAN single point with electric field gradients on a coarser k-mesh as a check (8 atoms, 1,728 k-points, spin-polarised): 2.1 min on 16 vCPUs (Intel Xeon).", "r²SCAN single point (8 atoms, 800 k-points, spin-polarised): 49 s on 16 vCPUs (AMD EPYC).", "Together these used 97 vCPU-minutes."]}}